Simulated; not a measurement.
{"formula": "Ag3Co(NH3)2(CN)6", "space_group": "C2/c", "property": "Bader charges", "method": {"name": "r²SCAN+rVV10, with Bader's analysis of the density", "program": "our DFT code", "known_error": "In our tests on over 100 crystals, our DFT code's and VASP's mean charges of an element differed by 0.01 e in the median, and by about 0.3 e at most, in perchlorates, where our DFT code's match a calculation with all the electrons."}, "notes": ["Sites are numbered by element in the order of the structure's list, and are given only where an element's atoms differ by 0.05 e or more.", "A Bader charge is not an oxidation state: in a salt it's usually smaller, and in an alloy it also counts how the atoms share the space.", "Our own script averages the atoms' charges, and gives any maximum of the density on a bond between two like atoms of a non-metal or metalloid to those atoms.", "The remaining notes are on the crystal's structure and ground state.", "The gap in r²SCAN+rVV10 is typically 20 to 30% too narrow, by our tests.", "r²SCAN puts the magnetic metals Cr, Fe and Co too low in energy beside many of their compounds, so this crystal's energy above the hull may be too high."], "values": {"mean_charges_e": {"Ag": 0.63, "Co": 1.01, "C": 0.9, "N": -1.36, "H": 0.44}, "charges_of_unlike_sites_e": {"Ag1": 0.52, "Ag2": 0.69, "N1": -1.43, "N2": -1.44, "N3": -1.46, "N4": -1.12}, "mean_basin_volumes_Å3": {"Ag": 23.1, "Co": 7.7, "C": 10.5, "N": 19.3, "H": 3.9}}, "structure": {"cell": {"a": 7.092, "b": 13.251, "c": 14.508, "beta": 102.9}, "sites": [["Ag", "4e", 0, 0.0668, 0.25], ["Ag", "8f", 0.1979, 0.4248, 0.3063], ["Co", "4c", 0.25, 0.25, 0], ["C", "8f", -0.0085, 0.2163, 0.9519], ["C", "8f", 0.1962, 0.3129, 0.1063], ["C", "8f", 0.2128, 0.3713, 0.9339], ["N", "8f", 0.1675, 0.1935, 0.5814], ["N", "8f", 0.1743, 0.3537, 0.1739], ["N", "8f", 0.1907, 0.4468, 0.8923], ["N", "8f", 0.1961, 0.0753, 0.384], ["H", "8f", 0.155, 0.0324, 0.4341], ["H", "8f", 0.2893, 0.3525, 0.5911], ["H", "8f", 0.1696, 0.4488, 0.6199]], "relaxed_in": "r²SCAN+rVV10", "starting_structure": "a measured one from the Crystallography Open Database"}, "ground_state": {"method": "r²SCAN+rVV10", "program": "our DFT code", "energy_above_hull_meV_per_atom": 259, "magnetic_order": "none"}, "notes_on_the_results": {"notes": ["The basins leave out 4% of the cell, where the density is under 0.001 electrons per bohr³.", "The remaining notes are on the crystal's structure and ground state.", "Its volume ends 7% smaller and its cell's a ends 8% shorter than in the measured structure from which it began."]}, "run_times": {"this_property": ["Our DFT code, r²SCAN+rVV10 single point with Bader charges (48 atoms, 75 k-points): 58 s on 16 vCPUs (AMD EPYC)."]}}